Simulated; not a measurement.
{"formula": "Li4GaTaO6", "space_group": "C2", "property": "relaxed structure and formation energy", "method": {"name": "r²SCAN", "program": "dft", "known_error": "On oxides and halides in our tests, it missed measured formation enthalpies by 0.07 eV per atom and volumes by 1% on average. Its competing phases and elements may have used any of our builds. Put on one zero, their energies agreed within 0.13 meV per atom in nine of ten, but about one magnetic run in fifty ended in another state."}, "notes": ["A learned potential took the relaxation's first steps, and DFT finished it. No distortion of lower symmetry was looked for, except any that an order of spins or orbitals brings, so the crystal may be unstable against one.", "The values with spin–orbit coupling rest on a further run, with no atom moved. All the others leave it out.", "The hull is built from a list of measured and predicted phases of these elements, in the same method. Most of those were relaxed by a learned potential and then loosely by DFT, which in a few left the potential's cell as it was.", "In our tests the cohesive energies of 22 transition metals missed by 0.4 eV per atom on average, and a compound carries its elements' errors in proportion.", "A label such as Li1 counts that element's sites, in the structure's order.", "The formation energy is relative to bcc Li, α-Ga, bcc Ta and O₂ molecules.", "Our list of phases has no other structure of this formula, so none was compared.", "In a wide-gap oxide of Ti, V, Nb, Ta, Mo or W, the gap in r²SCAN is typically 0 to 15% below the measured edge of absorption, by our tests."], "values": {"formation_energy_eV_per_atom": -2.506, "energy_above_hull_meV_per_atom": 40, "cohesive_energy_eV_per_atom": 5.35, "band_gap_eV": 4.7, "gap_is_direct": false, "least_direct_gap_eV": 4.82, "density_g_per_cm3": 5.68, "volume_Å3_per_atom": 9.12, "magnetic_order": "none", "formation_energy_with_spin_orbit_eV_per_atom": -2.505, "band_gap_with_spin_orbit_eV": 4.67, "least_direct_gap_with_spin_orbit_eV": 4.77, "dimensions_of_bonding": 3, "is_polar": true, "nearest_neighbours_Å": {"Ga–O": 1.98, "Ta–O": 1.99, "Li–O": 2.05}, "neighbours": {"Li1, Li2, Li3 and Li4": "6 O at 2.05 to 2.28 Å [LiO₆ octahedron, uneven bonds, angles 82 to 99°]", "Ga": "6 O (2 at 1.98 and 4 at 2.00 Å) [GaO₆ octahedron, angles 84 to 92°]", "Ta": "6 O (4 at 1.99 and 2 at 2.00 Å) [TaO₆ octahedron, angles 84 to 92°]", "O1, O2 and O3": "1 Ta at 1.99 to 2.00 Å, 1 Ga at 1.98 to 2.00 Å and 4 Li at 2.05 to 2.28 Å"}, "shortest_distances_of_other_pairs_Å": {"Li–Li": 2.81, "Li–Ga": 2.9, "Ga–Ta": 2.95, "Li–Ta": 2.95}, "lowest_mixture_of_other_formulas": [{"formula": "Li3TaO4", "space_group": "C2/c", "share_of_atoms": 0.667, "formation_energy_eV_per_atom": -2.71, "structure_is_from": "the Materials Project"}, {"formula": "LiGaO2", "space_group": "Pna2_1", "share_of_atoms": 0.333, "formation_energy_eV_per_atom": -2.217, "structure_is_from": "the Materials Project"}], "energy_above_that_mixture_meV_per_atom": 40}, "structure": {"cell": {"a": 5.121, "b": 8.851, "c": 5.125, "beta": 109.55}, "sites": [["Li", "2a", 0, 0, 0], ["Li", "2a", 0, 0.3174, 0], ["Li", "2a", 0, 0.6752, 0], ["Li", "2b", 0, 0.161, 0.5], ["Ga", "2b", 0, 0.8294, 0.5], ["Ta", "2b", 0, 0.4948, 0.5], ["O", "4c", 0.2222, 0.6617, 0.7334], ["O", "4c", 0.2457, 0.4847, 0.2715], ["O", "4c", 0.2464, 0.8392, 0.2693]], "relaxed_in": "r²SCAN", "before_relaxation": {"source": "a calculated one from the Open Quantum Materials Database", "space_group": "C2", "cell": {"a": 5.122, "b": 8.852, "c": 5.112, "beta": 109.67}, "sites": [["Li", "2a", 0, 0, 0], ["Li", "2a", 0, 0.3153, 0], ["Li", "2a", 0, 0.6704, 0], ["Li", "2b", 0, 0.1606, 0.5], ["Ga", "2b", 0, 0.8284, 0.5], ["Ta", "2b", 0, 0.4939, 0.5], ["O", "4c", 0.2263, 0.6606, 0.7361], ["O", "4c", 0.2451, 0.4854, 0.2675], ["O", "4c", 0.2465, 0.837, 0.2667]]}}, "notes_on_the_results": {"notes": ["Through their 6 O, Li1 to Li3 each share edges with 8 Li, 2 Ga and 2 Ta, and corners with 2 Li (Li–O–Li 172 to 173°), 2 Ga and 2 Ta. Through its 6 O, Li4 shares edges with 6 Li, 3 Ga and 3 Ta, and corners with 6 Li (Li–O–Li 172 to 173°). Through its 6 O, Ga shares edges with 9 Li and 3 Ta, and corners with 6 Li. Through its 6 O, Ta shares edges with 9 Li and 3 Ga, and corners with 6 Li.", "No moments survive from a start with parallel spins.", "The band gap is indirect, from a point near k = (0.26, 0.19, −0.08) to the zone-boundary point k = (0, 0, 0.5). The least direct gap lies at a point near k = (0.01, 0, −0.41). Here k is in the reciprocal axes of the conventional cell."]}, "run_times": {"relaxation_and_ground_state": ["The learned potential PET-MAD, first guess at the structure, which DFT may not use (12 atoms): 12 s on 4 vCPUs (AMD EPYC).", "r²SCAN single point, 3 runs (12 atoms): from 4 s (63 k-points) to 25 s (360 k-points) on 4 vCPUs, summing to 47 s.", "r²SCAN relaxation (12 atoms, 84 k-points, 5 steps): 31 s on 4 vCPUs (Intel Xeon).", "r²SCAN single point with band energies, 3 runs (12 atoms, 84 k-points): from 14 s (bands at 37 k-points) to 24 s (bands at 151 k-points) on 4 vCPUs (Intel Xeon), summing to 58 s.", "r²SCAN+SOC single point with band energies (12 atoms, 63 k-points, bands at 14 k-points): 11 s on 16 vCPUs (Intel Xeon).", "Together these used 13 vCPU-minutes."]}}